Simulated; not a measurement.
{"formula": "La2FeCo", "space_group": "R3m", "property": "optical response and colour of a metal", "method": {"name": "r²SCAN+rVV10", "program": "dft", "known_error": "In our tests on 21 metals, its reflectance near 633 nm missed the measured one by 4 percentage points in the median, but by 19 to 28 in copper, TiN and AuAl₂, and in an earlier test by 38 in VN."}, "notes": ["The spectrum is that of independent particles, without local fields or spin–orbit coupling. The free electrons' damping isn't calculated, but taken as 0.1 eV. The transitions between bands are smeared by 0.1 eV, and their lifetimes, which would smooth peaks and dips, are left out.", "A reflectance is a flat surface's at normal incidence, and the colour is that of its mirror reflection in daylight. They and ε are means over polarisations. The film is free-standing and has that mean ε, and the sunlight is AM1.5G. The sphere is far smaller than the wavelength, and a value for a range is a mean over photon energy.", "These are the figures of the magnetic order that is given, and can change much with that order. The plasma energy and colour can be far off if the moments are false. Local fields would change ε most for light polarised perpendicular to its layers. r²SCAN+rVV10 misplaces the f levels of La, so the transitions from or to them are unreliable.", "The lowest plasmon is taken as the first energy at which ε₁ rises through zero with an ε₂ under 2, or under 5 if that zero is sharp. The strongest peak of energy loss can lie far higher. Over 8 eV ε₁ often grazes zero, so the plasmon can be many eV wide, and another zero could have counted. Its energy hasn't been tested against measurement.", "The remaining notes are on the crystal's structure and ground state.", "r²SCAN puts the magnetic metals Cr, Fe and Co too low in energy beside many of their compounds, so one that has been made can seem unstable, most of all where that element is among its competing phases.", "r²SCAN+rVV10 can give a metal moments that are too large, or that the real one lacks, and can choose the wrong order."], "values": {"unscreened_plasma_energy_of_free_electrons_eV": 2.94, "least_unscreened_plasma_energy_over_polarisations_eV": 2.49, "polarisation_of_plasmon_and_onset": "across c", "lowest_plasmon_eV": 10.52, "interband_onset_eV": null, "reflectance_percent": {"450 nm": 55, "550 nm": 54, "633 nm": 56, "650 nm": 56}, "permittivity_at_633_nm": {"ε1": 1.3, "ε2": 25}, "interband_ε2": {"0.5 eV": 41, "0.75 eV": 34, "1 eV": 34, "1.25 eV": 27, "1.5 eV": 20, "2 eV": 24, "3 eV": 15, "5 eV": 5.5}, "colour_CIELAB": {"L*": 79, "a*": 1, "b*": 1, "C*": 1}, "sunlight_absorbed_by_an_opaque_piece_percent": 44, "daylight_through_a_10_nm_film_percent": 21, "width_of_hyperbolic_range_eV": 0.0, "absorption_of_a_small_sphere_in_water_um2_per_um3": {"400 to 700 nm": 14, "700 to 1350 nm": 5.1}, "mean_interband_ε2_from_800_to_2500_nm": 31}, "structure": {"cell": {"a": 4.04, "c": 21.995}, "sites": [["La", "3a", 0, 0, 0], ["La", "3a", 0, 0, 0.1761], ["Fe", "3a", 0, 0, 0.421], ["Co", "3a", 0, 0, 0.7546]], "relaxed_in": "r²SCAN+rVV10", "starting_structure": "a calculated one from the Alexandria database"}, "ground_state": {"method": "r²SCAN+rVV10", "program": "dft", "energy_above_hull_meV_per_atom": 179, "magnetic_order": "ferromagnetic"}, "notes_on_the_results": {"notes": ["The free electrons' plasma energy is 2.94 eV (3.1 across c and 2.5 along c). The plasmon is given for light polarised across c, where the crystal conducts best. That polarisation's ε₁ first rises through zero at 0.57 eV, but with an ε₂ of 42 that is too damped to count as a plasmon. The lowest zero that is sharp, or has little loss, is the plasmon at 10.52 eV.", "Up to 8 eV, the mean ε₂ of the transitions between bands has a local peak of 26 at 1.8 eV. For light polarised across c, the ε₂ of the transitions between bands is already over 1 at 0.3 eV, the lowest energy that is looked at, so no onset is given. A clear window, in which it stays under 1 just above the plasmon, is looked for only where the plasmon lies under 5 eV.", "At 633 nm, by axis, ε is −0.23 + 27i across c and 4.4 + 20i along c. Depending on the polarisation, it reflects 59% across c and 50% along c, a contrast of 8 points by the unrounded values.", "The absorption of a small sphere of it in water has no strong, clear peak between 0.5 and 5 eV, but rises to 102 μm² per μm³ by 5 eV. The sphere's plasmon needs ε₁ near −3.5 and a small ε₂.", "From 1.95 eV to 2.47 eV, ε₁ is negative for one polarisation and positive for another, and that is the widest of several such stretches. But to count as hyperbolic it has to be larger in size than ε₂ in both, and no such range is 0.05 eV wide. Within that stretch it comes nearest at 2.23 eV, where ε is −2.8 + 21i across c and 2.3 + 17i along c."]}, "run_times": {"this_property": ["r²SCAN+rVV10 single point with independent-particle optics (4 atoms, 2,704 k-points, 1,352-point k-mesh for the optics, 94 bands, k·p interpolation between the k-points, spin-polarised): 91 s on 16 vCPUs (AMD EPYC)."]}}